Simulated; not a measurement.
{"formula": "W2CrAl", "space_group": "Immm", "property": "orbital make-up of the electronic states", "method": {"name": "r²SCAN, with Löwdin's projections of the states", "program": "our DFT code", "known_error": "In our tests on 61 crystals, our DFT code and VASP agreed within 0.05 eV on a centre and 1 point on a share nine times in ten, but another choice of orbitals often changes a share by 10 to 60% of itself, and typically moves a centre by 0.1 eV, or by 0.3 for an early metal's d and 0.7 for a metal's p."}, "notes": ["Our DFT code projects the states on free atoms' orbitals, made orthogonal by Löwdin's method, and our own script averages over energy, so counts and shares are approximate.", "A shell's centre is the mean energy of the middle 80% of its filled states, over all its element's atoms, and its marks are the means around their 10% and 90% points. Its count includes its share of the bonds, so a formally empty shell has one too.", "Energies are from the Fermi level, and states are counted down to −17 eV. A shell may have gaps between its marks, so its centre is a mean and needn't be a level. Weight in a distant band can pull a mark far out, and the centre too.", "Densities of states are of both spins, and are converged to about 5%, except beside narrow peaks and in dips. Those at the Fermi level are averaged over about 0.1 eV, so beside a steep edge they take in its tail.", "The rest of the states lies in shells that aren't named, such as most elements' outer s, or in no orbital, as between the atoms. Most metals' empty p shells aren't projected on, so their neighbours' counts and shares take in part of that weight.", "These states are calculated without spin–orbit coupling, which would split W 5d.", "The remaining notes are on the crystal's structure and ground state.", "r²SCAN puts the magnetic metals Cr, Fe and Co too low in energy beside many of their compounds, so one that has been made can seem unstable, most of all where that element is among its competing phases.", "r²SCAN can give a metal moments that are too large, or that the real one lacks, and can choose the wrong order."], "values": {"filled_shells": {"W 5d": {"electrons_per_atom": 5.0, "centre_eV": -2.84, "lower_mark_eV": -5.2, "upper_mark_eV": -1.0}, "Cr 3d": {"electrons_per_atom": 5.1, "centre_eV": -2.08, "lower_mark_eV": -4.3, "upper_mark_eV": -0.8}, "Al 3p": {"electrons_per_atom": 2.4, "centre_eV": -3.59, "lower_mark_eV": -6.6, "upper_mark_eV": -1.1}}, "states_at_the_fermi_level_per_eV_per_atom": 0.26, "mean_states_per_eV_per_atom_in_ranges_from_the_fermi_level": {"−1.5 to 0 eV": 0.78, "−0.3 to 0 eV": 0.2, "0 to 0.3 eV": 0.28, "0 to 1.5 eV": 0.62}, "shares_at_the_fermi_level_percent": {"W 5d": 64, "Cr 3d": 25, "Al 3p": 5, "the rest": 7}, "states_at_the_fermi_level_per_eV_per_atom_of_its_element": {"W 5d": 0.33, "Cr 3d": 0.26, "Al 3p": 0.053}}, "structure": {"cell": {"a": 3.144, "b": 4.322, "c": 8.655}, "sites": [["W", "4i", 0, 0, 0.2412], ["Cr", "2b", 0, 0.5, 0.5], ["Al", "2d", 0.5, 0, 0.5]], "relaxed_in": "r²SCAN", "starting_structure": "a calculated one from the Alexandria database"}, "ground_state": {"method": "r²SCAN", "program": "our DFT code", "energy_above_hull_meV_per_atom": 104, "magnetic_order": "antiferromagnetic"}, "notes_on_the_results": {"notes": ["Within 1.5 eV of the Fermi level the density of states, per eV and atom and averaged over about 0.1 eV, is highest (1.41) at −1.30 eV. Within 1.5 eV of the Fermi level it is lowest (0.19) at −0.20 eV."]}, "run_times": {"this_property": ["Our DFT code, r²SCAN single point with density of states (8 atoms, 352 k-points, 2,520-point k-mesh for the density of states, spin-polarised): 38 s on 16 vCPUs (Intel Xeon)."]}}